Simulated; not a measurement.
{"formula": "Ba3PbO", "space_group": "Pm-3m", "property": "electric field gradients and quadrupole couplings", "method": {"name": "r²SCAN+rVV10", "program": "dft", "known_error": "In our tests on 74 crystals, 83 quadrupole couplings of various elements lay typically 10% from the measured ones, and within 25% four times in five, though small ones can be far off."}, "notes": ["The gradients are for atoms at rest. Vzz is the tensor's principal value of largest size. A coupling is the size of eQVzz/h, for the isotope's tabulated quadrupole moment Q (Stone, IAEA, INDC(NDS)-0833, 2021).", "Spin–orbit coupling is left out, which can move the gradients at and beside Pb. In our tests it moved some heavy elements' by next to nothing, and Bi's in Bi₂Se₃ by over half."], "caution": "The crystal's structure or ground state is in some doubt; see the notes after the results.", "values": {"sites": {"Ba": {"Vzz_1e21_V_per_m2": -12.0, "asymmetry": 0.0, "Vzz_axis": "along ⟨100⟩ (towards a neighbouring O)", "isotope": "137Ba", "quadrupole_coupling_size_MHz": 68.6, "highest_NQR_line_MHz": 34.3}, "Pb": {"Vzz_1e21_V_per_m2": 0.0}, "O": {"Vzz_1e21_V_per_m2": 0.0}}}, "structure": {"cell": {"a": 5.453}, "sites": [["Ba", "3c", 0, 0.5, 0.5], ["Pb", "1a", 0, 0, 0], ["O", "1b", 0.5, 0.5, 0.5]], "relaxed_in": "r²SCAN+rVV10", "starting_structure": "a measured one from the Crystallography Open Database"}, "ground_state": {"method": "r²SCAN+rVV10", "program": "dft", "energy_above_hull_meV_per_atom": 0, "magnetic_order": "none"}, "notes_on_the_results": {"notes": ["Among the atoms of Ba, Vzz lies along 3 different directions.", "The remaining notes are on the crystal's structure and ground state.", "The ground state's bands, in r²SCAN+rVV10, touch or overlap only slightly, and that functional can close a real gap."]}, "run_times": {"this_property": ["r²SCAN+rVV10 single point with electric field gradients, 2 runs (5 atoms): 10 s (1,372 k-points) and 14 s (2,916 k-points) on 4 vCPUs (AMD EPYC)."]}}